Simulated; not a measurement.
{"formula": "Na3PdH4", "space_group": "Pmn2_1", "property": "plasma frequency and Fermi velocity", "method": {"name": "r²SCAN", "program": "The DFT code and BoltzTraP2 26.3.1", "known_error": "In our tests on 28 metals, its plasma frequencies missed the measured ones by 13% in the median and were mostly too high, most of all in the magnets Fe and FeSn, at 1.7 and 2.6 times the measured."}, "notes": ["BoltzTraP2 interpolated the bands from 448 irreducible k-points. The sums over the Fermi surface are at 300 K, without spin–orbit coupling. The plasma frequency is Drude's, unscreened. All electrons are taken to have one mean free path λ, which isn't calculated. Correlations that make electrons heavier are left out."], "values": {"plasma_frequency_eV": 2.73, "rms_fermi_velocity_1e5_m_per_s": 5.48, "resistivity_times_mean_free_path_1e-16_ohm_m2": 36.4, "lowest_plasma_frequency_eV": 1.77, "highest_plasma_frequency_eV": 4.0, "resistivity_times_mean_free_path_along_best_axis_1e-16_ohm_m2": 17.8, "resistivity_times_mean_free_path_along_worst_axis_1e-16_ohm_m2": 81.0}, "structure": {"cell": {"a": 7.801, "b": 5.575, "c": 4.81}, "sites": [["Na", "2a", 0, 0.1451, 0], ["Na", "4b", 0.2489, 0.6937, 0.0088], ["Pd", "2a", 0, 0.7739, 0.533], ["H", "2a", 0, 0.0735, 0.479], ["H", "2a", 0, 0.518, 0.71], ["H", "4b", 0.2134, 0.7549, 0.499]], "relaxed_in": "r²SCAN", "starting_structure": "a calculated one from the Alexandria database"}, "ground_state": {"method": "r²SCAN", "program": "dft", "energy_above_hull_meV_per_atom": 63, "magnetic_order": "none"}, "notes_on_the_results": {"notes": ["The plasma frequency is 4.00 eV along c, 1.80 along a and 1.77 along b, with a root mean square of 2.73. On their own k-mesh, these sums have 0.12 states per eV and atom at the Fermi level.", "The resistivity times λ is 17.8 × 10⁻¹⁶ Ω m² along c, 71.4 along a and 81.0 along b, with a harmonic mean of 36.4."]}, "run_times": {"this_property": ["r²SCAN single point with band energies, 5 runs (16 atoms, 224 k-points): from 16 s (bands at 72 k-points) to 34 s (bands at 320 k-points) on 16 vCPUs (Intel Xeon), summing to 2.0 min.", "BoltzTraP2, band interpolation and Boltzmann transport, 3 runs (16 atoms, 2 bands): from 2 s (72 irreducible k-points) to 3 s (448 irreducible k-points) on 4 vCPUs (Intel Xeon), summing to 7 s.", "Together these used 33 vCPU-minutes."]}}